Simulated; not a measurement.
{"material": "amorphous Zr₅₂La₄₈ oxide", "family": "amorphous high-κ oxides", "design": {"base": "La", "second": "Zr", "second_percent": 52, "third": null, "third_percent": 0, "fourth": null, "fourth_percent": 0, "nitrogen": 0}, "nominal_atomic_percent": {"La": 17.39, "O": 63.77, "Zr": 18.84}, "method": "One cell of this glass, which learned potentials quenched from the melt and DFT then relaxed. One cell's values scatter about the glass's. Springs kept the hot anions from pairing. So fast a quench leaves more disorder than a real glass has, and the composition may really crystallise or unmix. VASP then calculated the cells in r²SCAN+rVV10 at one k-point, without spin. A cell counts as relaxed if no force is over 0.15 eV/Å. A learned potential proposes how the ions follow a strain or a field, and directions in which it slides are pinned. That can leave one cell's modulus a fifth too high. The moduli are Voigt's averages, an upper bound. Neighbours are counted within 1.32 times the cation's usual distance to its three nearest anions, and their means are over the cations. The mean bond length averages each kind of bond's median. The formation energy is from the elements' crystals and molecules, whose runs had their own cutoff and k-meshes, with no correction. The electrons' responses are plain r²SCAN's. The spectrum is of independent electrons on a finer mesh, with the empty bands raised by HSE06's shift. Tauc's line is fitted where α is 30,000 to 200,000 per cm, and no gap is given where it ends well below the cells' lowest transitions. The index is at 633 nm, from ε∞ in a finite field, with that spectrum's dispersion.", "check_against_measurements": {"summary": "Against measurements on dense films and bulk glasses of oxides and oxynitrides, this method's mean error, and its root-mean-square error in a change, were: density 1% low and 5% (45 cases); Young's modulus 18% low and 21% (29 cases); index 1% high and 3% (34 cases); dielectric constant κ 3% low and 37% (76 cases); Tauc gap 13% low and 23% (31 cases, and 1 with no value). Over amorphous materials of all sorts, they were 1% high and 2% for 50 bond lengths, and 1% high and 13% for 53 coordination numbers. No formation energy or thermal conductivity was compared.", "properties": {"density": {"bar": "met", "least_change_taken_as_resolved": "12%"}, "Young's modulus": {"bar": "missed, with an error in a change of 21% (23% among films), against a bar of 11% and 64% for predicting no change", "least_change_taken_as_resolved": "26%"}, "refractive index": {"bar": "missed, with an error in a change of 4.1% among films, against a bar of 3.5% and 19% for predicting no change", "least_change_taken_as_resolved": "7%"}, "dielectric constant κ": {"bar": "missed, with an error in a change of 37% (45% among films), against a bar of 15% and 90% for predicting no change", "least_change_taken_as_resolved": "57%"}, "Tauc gap": {"bar": "missed, with an error in a change of 23%, against a bar of 9% and 39% for predicting no change", "least_change_taken_as_resolved": "26%"}, "mean bond length": {"bar": "missed, with an error in a change of 2.7% among films, against a bar of 2% and 22% for predicting no change", "least_change_taken_as_resolved": "4%"}, "mean coordination number": {"bar": "missed, with an error in a change of 13% (15% among films), against a bar of 10% and 69% for predicting no change", "least_change_taken_as_resolved": "17%"}}}, "known_limit": "In the comparison with measurements, five of nine films with much La or Zr had a calculated κ of 1.6 to 1.8 times the measured one, though two of LaLuO₃ had a third too little. So a rise in κ that comes from adding either may not be real.", "atoms_in_the_cell": {"La": 16, "O": 62, "Zr": 19}, "density_g_per_cm3": 5.741, "youngs_modulus_gpa": 94.835, "mean_coordination": 6.457, "mean_bond_length_angstrom": 2.285, "formation_energy_ev_per_atom": -3.728, "static_dielectric_constant": 24.246, "refractive_index": 2.099, "tauc_gap_ev": 5.368, "bulk_modulus_gpa": 100.21, "shear_modulus_gpa": 35.326, "electronic_dielectric_constant": 4.267, "hse06_gap_between_levels_at_gamma_ev": 5.407, "failures": [], "structure_from_the_learned_potential": {"cubic_cell_side_angstrom": 11.278, "positions_angstrom": {"La": [[10.945, 10.595, 1.949], [6.28, 9.322, 9.544], [4.817, 1.686, 9.905], [8.495, 6.635, 0.511], [5.578, 3.639, 7.104], [10.205, 3.477, 2.233], [2.524, 4.604, 4.83], [4.173, 10.758, 1.615], [10.509, 2.225, 9.975], [7.421, 5.283, 3.972], [3.999, 11.05, 6.77], [4.092, 6.226, 9.337], [8.917, 1.056, 4.549], [2.609, 8.542, 4.245], [10.788, 7.016, 3.942], [6.84, 9.144, 3.793]], "O": [[9.319, 5.69, 2.585], [3.787, 2.187, 7.754], [6.227, 0.264, 2.996], [7.914, 4.689, 6.425], [5.754, 5.929, 7.553], [4.589, 3.621, 5.071], [3.164, 0.836, 11.239], [8.695, 1.795, 2.245], [5.732, 0.131, 8.347], [4.429, 8.555, 2.508], [9.101, 3.763, 11.23], [10.352, 10.641, 6.061], [1.59, 7.17, 9.099], [11.126, 0.001, 8.916], [0.854, 8.003, 6.218], [6.001, 10.93, 0.097], [3.71, 0.88, 4.72], [6.37, 2.396, 0.363], [3.439, 6.782, 5.554], [2.051, 0.23, 2.494], [0.781, 3.753, 0.828], [7.3, 2.445, 8.865], [3.3, 3.725, 0.51], [0.229, 5.242, 5.688], [7.362, 8.132, 7.505], [4.193, 1.997, 2.251], [7.8, 5.69, 9.635], [1.607, 6.015, 3.202], [1.6, 1.962, 9.499], [0.475, 6.603, 0.724], [0.503, 1.026, 0.421], [8.45, 8.577, 10.551], [1.819, 10.555, 5.556], [4.546, 8.336, 8.182], [8.952, 8.126, 4.939], [3.091, 6.716, 0.263], [4.183, 5.396, 2.354], [4.742, 9.305, 5.339], [9.118, 2.0, 6.794], [6.415, 7.043, 4.942], [1.468, 2.423, 5.946], [8.547, 10.297, 2.399], [6.376, 3.398, 3.131], [1.726, 2.907, 3.185], [6.393, 1.667, 5.893], [0.126, 9.531, 10.938], [0.588, 8.8, 3.07], [8.304, 10.542, 8.398], [9.079, 0.226, 11.044], [10.377, 8.808, 8.082], [2.689, 9.561, 11.152], [11.001, 0.931, 3.673], [5.56, 7.479, 10.815], [7.632, 10.634, 5.794], [5.248, 4.064, 9.567], [11.118, 3.539, 8.082], [2.263, 10.532, 8.337], [6.962, 7.314, 2.201], [9.921, 5.972, 7.588], [6.475, 5.113, 0.745], [2.317, 4.971, 7.601], [9.495, 3.52, 4.514]], "Zr": [[7.61, 0.451, 1.254], [2.023, 5.331, 1.361], [1.634, 1.085, 4.35], [0.594, 10.003, 7.159], [0.634, 6.398, 7.399], [7.508, 0.89, 7.501], [7.233, 3.849, 10.436], [5.085, 7.55, 6.357], [5.31, 1.879, 4.091], [9.698, 9.961, 9.797], [5.108, 6.995, 1.414], [8.902, 9.277, 6.571], [9.877, 3.94, 6.448], [1.474, 7.937, 10.918], [1.618, 11.14, 10.194], [1.862, 2.986, 7.815], [5.138, 3.696, 1.534], [2.119, 2.143, 1.279], [7.874, 6.241, 7.774]]}}, "structure_relaxed_by_dft": {"cubic_cell_side_angstrom": 11.269, "positions_angstrom": {"La": [[10.951, 10.574, 1.962], [6.287, 9.305, 9.549], [4.755, 1.719, 9.874], [8.514, 6.604, 0.495], [5.578, 3.667, 7.098], [10.202, 3.488, 2.262], [2.537, 4.614, 4.805], [4.193, 10.732, 1.614], [10.587, 2.295, 10.068], [7.404, 5.274, 3.955], [4.023, 11.052, 6.773], [4.07, 6.243, 9.314], [8.901, 1.059, 4.539], [2.594, 8.595, 4.232], [10.771, 6.981, 3.98], [6.852, 9.128, 3.787]], "O": [[9.325, 5.696, 2.589], [3.788, 2.182, 7.705], [6.235, 0.262, 3.008], [7.906, 4.688, 6.417], [5.739, 5.946, 7.545], [4.614, 3.643, 5.052], [3.184, 0.804, 11.242], [8.689, 1.819, 2.235], [5.728, 0.132, 8.368], [4.431, 8.536, 2.515], [9.07, 3.808, 11.231], [10.356, 10.657, 6.068], [1.588, 7.18, 9.093], [11.146, 0.009, 8.922], [0.858, 8.02, 6.213], [6.022, 10.88, 0.124], [3.695, 0.921, 4.739], [6.343, 2.384, 0.35], [3.411, 6.81, 5.514], [2.062, 0.186, 2.531], [0.743, 3.659, 0.739], [7.254, 2.469, 8.838], [3.286, 3.69, 0.492], [0.243, 5.25, 5.699], [7.357, 8.154, 7.489], [4.18, 1.982, 2.261], [7.781, 5.68, 9.611], [1.517, 5.912, 3.149], [1.672, 1.966, 9.513], [0.424, 6.506, 0.641], [0.539, 0.97, 0.427], [8.48, 8.566, 10.546], [1.825, 10.567, 5.557], [4.551, 8.35, 8.159], [8.948, 8.123, 4.948], [3.062, 6.68, 0.276], [4.152, 5.365, 2.365], [4.757, 9.317, 5.32], [9.106, 2.014, 6.795], [6.427, 7.024, 4.962], [1.436, 2.454, 5.927], [8.565, 10.311, 2.407], [6.378, 3.382, 3.118], [1.713, 2.909, 3.149], [6.383, 1.659, 5.888], [0.125, 9.513, 10.936], [0.589, 8.741, 3.021], [8.313, 10.547, 8.387], [9.081, 0.26, 11.035], [10.38, 8.807, 8.081], [2.684, 9.533, 11.175], [10.988, 0.942, 3.664], [5.519, 7.488, 10.813], [7.636, 10.635, 5.779], [5.213, 4.083, 9.551], [11.124, 3.543, 8.115], [2.296, 10.523, 8.338], [6.957, 7.295, 2.195], [9.91, 5.971, 7.586], [6.418, 5.111, 0.732], [2.353, 4.967, 7.605], [9.48, 3.542, 4.522]], "Zr": [[7.612, 0.457, 1.245], [1.97, 5.268, 1.318], [1.625, 1.093, 4.365], [0.603, 10.007, 7.169], [0.637, 6.411, 7.401], [7.497, 0.901, 7.505], [7.205, 3.845, 10.421], [5.063, 7.56, 6.334], [5.314, 1.87, 4.098], [9.7, 9.978, 9.798], [5.093, 6.968, 1.418], [8.905, 9.286, 6.577], [9.873, 3.935, 6.462], [1.45, 7.908, 10.926], [1.637, 11.097, 10.193], [1.868, 2.989, 7.808], [5.115, 3.684, 1.544], [2.128, 2.105, 1.274], [7.863, 6.255, 7.752]]}}, "run_times": ["melt and quench on the learned potential PET-MAD-S 1.6 (with VASP's single points, to correct its pressure), 6 runs (97 to 102 atoms): 7,126 to 13,156 s each on 4 vCPUs (AMD EPYC).", "r²SCAN+rVV10 relaxation in VASP, 6 runs (97 to 102 atoms): 467 to 2,736 s each on 16 vCPUs (AMD EPYC, Intel Xeon).", "r²SCAN response to a field in VASP, 4 runs (97 to 102 atoms): 2,170 to 4,504 s each on 16 vCPUs (AMD EPYC, Intel Xeon).", "r²SCAN+rVV10 force constants in VASP, 4 runs (97 to 102 atoms): 768 to 1,934 s each on 16 vCPUs (AMD EPYC, Intel Xeon).", "r²SCAN+rVV10 elastic constants in VASP, 6 runs (97 to 102 atoms): 959 to 1,894 s each on 16 vCPUs (AMD EPYC, Intel Xeon).", "HSE06 levels in VASP, 4 runs (97 to 102 atoms): 360 to 800 s each on 16 vCPUs (AMD EPYC, Intel Xeon).", "r²SCAN optical spectrum in VASP, 4 runs (97 to 102 atoms): 772 to 1,690 s each on 16 vCPUs (AMD EPYC, Intel Xeon)."]}